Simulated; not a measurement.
{"subject": "A step of wet etching: the Si–O bond of SiF₂–O in the ring SiF₂O(SiH₂O)₄, attacked in water by HF, with 3 further water molecules", "context": "The cluster is a free molecule that stands for one site of SiO₂, with no lattice to hold it. The etchant is met in dilute HF. Clusters and etchants are crossed systematically, so this needn't be a workable etch, and one step's rate isn't a film's etch rate.", "cluster_smiles": "F[Si:1]1(F)O[SiH2]O[SiH2]O[SiH2]O[SiH2][O:2]1", "etchant_smiles": "[FH:3]", "numbered_atoms": "1 is the centre, 2 leaves it, and 3 or an atom like it attacks. Protons on N, O, S and halogens are free to move, so the names are of the starting forms.", "total_charge": 0, "method": {"search": "A learned potential (OrbMol-v2), with a correction for the solvent that we fitted to DFT, searched at random for the complexes, intermediates and saddles, with protons passing directly or by way of the other molecules. It kept only paths on which the named etchant breaks the named bond, though a water may bind the centre too, and which leave the cluster's other bonds whole. So an attack by another of the molecules, on another bond or on a capping group may be faster. Most of that search ran on a quicker network that we taught to copy the potential, which then refined the lowest. All structures are closed shells, so no path by way of radicals, or of the solid's own electrons and holes, was searched.", "structures_and_vibrations": "B3LYP-D4 in PySCF, in a C-PCM continuum of water with SMD's radii (but at least 2 Å for metals), then converged the lowest candidates, followed each saddle downhill to both its ends by relaxations in short steps, and gave the vibrations, by differences of its forces. Its basis is def2-SVP on H to F, and def2-TZVP on heavier atoms without the main groups' f functions, with diffuse functions on N, chalcogens and halogens. Every structure, vibration and energy here is from DFT or beyond. ", "energies": "Final energies are single points by PySCF, in the def2-TZVPD basis with density fitting, in SMD's continuum of water at 25 °C, with SMD18's radii for Br and I and at least 2 Å for each metal. Elements past Kr have def2's scalar-relativistic core potentials, and there is no other relativity, no spin–orbit coupling and no counterpoise correction. The second continuum is C-PCM, with 1.2 times the van der Waals radii (1.32 Å for H, and at least 2.4 Å for metals) and no surface tensions. The values in a vacuum are on the same structures. There most ions with two or more negative charges don't bind their last electrons, which only the basis holds in. CCSD(T) is a composite estimate of its basis limit in a vacuum, with ωB97M-V's solvation energy added: Hartree–Fock in quadruple zeta, MP2's correlation extrapolated from triple and quadruple zeta (both by PySCF), and Psi4's DLPNO-CCSD(T) less its local MP2 in triple zeta, with its normal cut-offs, but for a tight one on pairs and looser ones on triples. The bases are jun-cc-pV(n+d)Z for H, B to F and Al to Cl, cc-pwCVnZ for the d block, and aug-cc-pwCVnZ less its highest diffuse shell for the heavier p block, with core potentials from Cu on. The d block's outer cores and the heavier p block's d shells are correlated, and other cores are frozen. On 14 small reactions of ours, the local approximation was 0.014 eV (0.6% of their mean size) from canonical CCSD(T) on average, and at most 0.04 eV (3%), and bound every complex a little too weakly.", "charges_and_bond_orders": "Charges, Wiberg's bond orders (both in intrinsic atomic orbitals) and frontier levels are ωB97M-V's in SMD. Atoms are numbered by their lines in that point's own structure, and angles are in degrees.", "free_energies": "A free energy adds to each method's energy the zero-point and thermal terms of a rigid rotor and harmonic oscillator, with Grimme's free-rotor entropy for soft modes, at 1 mol/L. Each state is the lowest arrangement that was found for it, with no symmetry number or entropy of conformers, so values are for one bond. Changes of conformer and of hydrogen bonds, the moves of protons away from an intermediate's centre or within the reactants' and products' complexes, and a metal's uptake of water are all taken to be fast.", "barriers_and_rates": "The barrier is the largest rise in free energy along the path, from the separate reactants, their complex, or any intermediate that is reached before that rise's top. B3LYP-D4, with estimated thermal terms, judges which minima off the path are so reached. But where such a minimum seemed deep enough to raise the barrier, and its way in lay within about 30 kJ/mol of that top, ωB97M-V at 25 °C settles it for all methods. Every method's barrier is along the path that is lowest by ωB97M-V, which needn't be its own lowest. Rates are Eyring's, with no tunnelling or recrossing. The continuum is that of pure water at 25 °C at every temperature, which is a rough stand-in for a hot or concentrated bath, and its own entropy is counted in the energy. Bringing molecules together costs a gas's entropy here, so a barrier from the separate reactants probably grows too fast with temperature, by roughly 15 kJ/mol in 100 K, and these rates give no reliable activation energy."}, "known_errors": "These calculations missed their check against measurements, in every method. On 31 measured rates of molecules in water, ωB97M-V's barriers are 13 kJ/mol (17%) off on average, which is over a hundredfold in rate. It orders 49 of 53 clearly different pairs of molecules' rates rightly, but its differences are about as far off as the measured ones are large. Against 19 etch rates of Si, Ge and their compounds, each taken as one site's barrier, it's 27 kJ/mol (30%) off, and orders only 16 of 21 clear pairs rightly, so it doesn't predict selectivities. Its 22 activation energies are 30 kJ/mol (51%) too low on average. No molecule tested an oxidation, fluoride's attack on Si, or any bond of Si or Ge but Si–O, and nothing tested HfO₂, ZrO₂, a low-k film or any III–V compound but AlN. For Si–O bonds, ωB97M-V's barriers are 13 kJ/mol (19%) too high on average for four methylsiloxanes with H₃O⁺ and OH⁻, but 30 (30%) too low against six etch rates of silica. In our own tests, three new searches in place of the one, with an earlier and less thorough way of following them up, moved 102 barriers by 4 kJ/mol (6%) on average, 13 of them by over 10, and by at most 26. Converging and vibrating the structures again in a triple-zeta basis on every atom moved 21 smaller cases' barriers by 1.2 kJ/mol (1.4%) on average, and by at most 4. The forces leave out the grid's response. Adding it, on a finer grid, moved 34 structures' free energies by 0.3 kJ/mol on average (0.4% of a typical barrier), and by at most 3.", "separate_reactants": {"about": "The zero of every level is the cluster alone at 1 mol/L, and the etchant together with its waters at 1 mol/L, each in the continuum.", "cluster": {"centre": "Si2", "centre's_charge": 2.08, "centre's_neighbours": [{"atoms": "Si2–O12", "group": "O(Si), which leaves", "length_ang": 1.596, "bond_order": 0.77, "charge": -1.02, "hydrogen_bonds_accepted": 0}, {"atoms": "Si2–F1", "group": "F", "length_ang": 1.593, "bond_order": 0.65, "charge": -0.57, "hydrogen_bonds_accepted": 0, "angle_from_the_leaving_atom": 109}, {"atoms": "Si2–F3", "group": "F", "length_ang": 1.595, "bond_order": 0.64, "charge": -0.57, "hydrogen_bonds_accepted": 0, "angle_from_the_leaving_atom": 110}, {"atoms": "Si2–O4", "group": "O(Si)", "length_ang": 1.593, "bond_order": 0.77, "charge": -1.02, "hydrogen_bonds_accepted": 0, "angle_from_the_leaving_atom": 114}], "highest_filled_eV": -10.875, "lowest_empty_eV": 0.789}, "etchant_with_its_waters": {"molecules": "HF + 3 H₂O", "highest_filled_eV": -11.694}}, "mechanism": "associative: the centre takes a new group, and the bond breaks afterwards", "lowest_path_found": [{"point": "the reactants' complex", "molecules": "Si₅H₈O₅F₂ + HF + 3 H₂O", "free_energy_at_25_C_kJ_per_mol": {"ωB97M-V": 23.3, "PBE0-D3(BJ)": 26.9, "r²SCAN-D4": 19.4, "LC-ωPBE-D3(BJ)": 26.8, "ωB97M-V in C-PCM": 28.2}, "energy_without_thermal_terms_by_ωB97M-V_kJ_per_mol": -33.0, "centre": "Si2", "centre's_charge": 2.08, "centre's_neighbours": [{"atoms": "Si2–O12", "group": "O(Si), which leaves", "length_ang": 1.591, "bond_order": 0.77, "charge": -1.01, "hydrogen_bonds_accepted": 0}, {"atoms": "Si2–F1", "group": "F", "length_ang": 1.6, "bond_order": 0.64, "charge": -0.58, "hydrogen_bonds_accepted": 0, "angle_from_the_leaving_atom": 107}, {"atoms": "Si2–F3", "group": "F", "length_ang": 1.595, "bond_order": 0.65, "charge": -0.57, "hydrogen_bonds_accepted": 0, "angle_from_the_leaving_atom": 111}, {"atoms": "Si2–O4", "group": "O(Si)", "length_ang": 1.589, "bond_order": 0.76, "charge": -1.01, "hydrogen_bonds_accepted": 0, "angle_from_the_leaving_atom": 115}]}, {"point": "saddle 1", "what": "Between the two ends of its descents, Si2–F13 forms and H25 moves from F13 to O15.", "unstable_mode_per_cm": "219i", "that_mode_mostly_changes": ["Si2–F13", "F13–H25"], "free_energy_at_25_C_kJ_per_mol": {"ωB97M-V": 36.0, "PBE0-D3(BJ)": 41.1, "r²SCAN-D4": 32.2, "LC-ωPBE-D3(BJ)": 39.0, "ωB97M-V in C-PCM": 44.9}, "energy_without_thermal_terms_by_ωB97M-V_kJ_per_mol": -22.9, "centre": "Si2", "centre's_charge": 2.03, "centre's_neighbours": [{"atoms": "Si2–O12", "group": "O(Si), which leaves", "length_ang": 1.607, "bond_order": 0.74, "charge": -1.01, "hydrogen_bonds_accepted": 0}, {"atoms": "Si2–F1", "group": "F", "length_ang": 1.601, "bond_order": 0.64, "charge": -0.57, "hydrogen_bonds_accepted": 0, "angle_from_the_leaving_atom": 114}, {"atoms": "Si2–F3", "group": "F", "length_ang": 1.627, "bond_order": 0.59, "charge": -0.6, "hydrogen_bonds_accepted": 0, "angle_from_the_leaving_atom": 102}, {"atoms": "Si2–O4", "group": "O(Si)", "length_ang": 1.611, "bond_order": 0.75, "charge": -1.01, "hydrogen_bonds_accepted": 0, "angle_from_the_leaving_atom": 120}, {"atoms": "Si2–F13", "group": "F", "length_ang": 2.333, "bond_order": 0.16, "charge": -0.61, "hydrogen_bonds_accepted": 1, "angle_from_the_leaving_atom": 81}], "other_changing_bonds": [{"atoms": "F13–H25", "length_ang": 1.228, "bond_order": 0.33}, {"atoms": "O15–H25", "length_ang": 1.128, "bond_order": 0.5}]}, {"point": "intermediate 1", "what": "an adduct", "molecules": "Si₅H₈O₅F₃⁻ + H₃O⁺ + 2 H₂O", "free_energy_at_25_C_kJ_per_mol": {"ωB97M-V": 17.3, "PBE0-D3(BJ)": 20.0, "r²SCAN-D4": 12.3, "LC-ωPBE-D3(BJ)": 19.0, "ωB97M-V in C-PCM": 33.8}, "energy_without_thermal_terms_by_ωB97M-V_kJ_per_mol": -56.6, "centre": "Si2", "centre's_charge": 1.99, "centre's_neighbours": [{"atoms": "Si2–O12", "group": "O(Si), which leaves", "length_ang": 1.658, "bond_order": 0.67, "charge": -1.01, "hydrogen_bonds_accepted": 0}, {"atoms": "Si2–F1", "group": "F", "length_ang": 1.713, "bond_order": 0.49, "charge": -0.63, "hydrogen_bonds_accepted": 0, "angle_from_the_leaving_atom": 92}, {"atoms": "Si2–F3", "group": "F", "length_ang": 1.634, "bond_order": 0.6, "charge": -0.6, "hydrogen_bonds_accepted": 0, "angle_from_the_leaving_atom": 118}, {"atoms": "Si2–O4", "group": "O(Si)", "length_ang": 1.66, "bond_order": 0.67, "charge": -1.02, "hydrogen_bonds_accepted": 0, "angle_from_the_leaving_atom": 122}, {"atoms": "Si2–F13", "group": "F", "length_ang": 1.723, "bond_order": 0.47, "charge": -0.62, "hydrogen_bonds_accepted": 1, "angle_from_the_leaving_atom": 89}]}, {"point": "saddle 2", "what": "Between the two ends of its descents, Si2–O12 breaks and H30 moves from O16 to O12.", "unstable_mode_per_cm": "133i", "that_mode_mostly_changes": ["Si2–O12"], "free_energy_at_25_C_kJ_per_mol": {"ωB97M-V": 42.0, "PBE0-D3(BJ)": 48.8, "r²SCAN-D4": 42.2, "LC-ωPBE-D3(BJ)": 48.8, "ωB97M-V in C-PCM": 47.2}, "energy_without_thermal_terms_by_ωB97M-V_kJ_per_mol": -23.4, "centre": "Si2", "centre's_charge": 2.08, "centre's_neighbours": [{"atoms": "Si2–O12", "group": "OH(Si), which leaves", "length_ang": 2.267, "bond_order": 0.22, "charge": -0.88, "hydrogen_bonds_accepted": 0}, {"atoms": "Si2–F1", "group": "F", "length_ang": 1.622, "bond_order": 0.61, "charge": -0.6, "hydrogen_bonds_accepted": 0, "angle_from_the_leaving_atom": 174}, {"atoms": "Si2–F3", "group": "F", "length_ang": 1.602, "bond_order": 0.63, "charge": -0.56, "hydrogen_bonds_accepted": 0, "angle_from_the_leaving_atom": 79}, {"atoms": "Si2–O4", "group": "O(Si)", "length_ang": 1.599, "bond_order": 0.76, "charge": -1.01, "hydrogen_bonds_accepted": 0, "angle_from_the_leaving_atom": 85}, {"atoms": "Si2–F13", "group": "F", "length_ang": 1.596, "bond_order": 0.65, "charge": -0.57, "hydrogen_bonds_accepted": 0, "angle_from_the_leaving_atom": 80}], "other_changing_bonds": [{"atoms": "O12–H30", "length_ang": 1.023, "bond_order": 0.65}, {"atoms": "O16–H30", "length_ang": 1.544, "bond_order": 0.18}]}, {"point": "the products' complex", "molecules": "Si₅H₁₁O₆F₃ + 2 H₂O", "free_energy_at_25_C_kJ_per_mol": {"ωB97M-V": 25.9, "PBE0-D3(BJ)": 30.8, "r²SCAN-D4": 25.7, "LC-ωPBE-D3(BJ)": 29.1, "ωB97M-V in C-PCM": 37.0}, "energy_without_thermal_terms_by_ωB97M-V_kJ_per_mol": -41.4, "centre": "Si2", "centre's_charge": 2.04, "centre's_neighbours": [{"atoms": "Si2–O12", "group": "OH(Si), which leaves", "length_ang": 3.887, "bond_order": 0, "charge": -0.92, "hydrogen_bonds_accepted": 0}, {"atoms": "Si2–F1", "group": "F", "length_ang": 1.676, "bond_order": 0.55, "charge": -0.62, "hydrogen_bonds_accepted": 0}, {"atoms": "Si2–F3", "group": "F", "length_ang": 1.625, "bond_order": 0.6, "charge": -0.59, "hydrogen_bonds_accepted": 0}, {"atoms": "Si2–O4", "group": "O(Si)", "length_ang": 1.635, "bond_order": 0.69, "charge": -1.03, "hydrogen_bonds_accepted": 0}, {"atoms": "Si2–F13", "group": "F", "length_ang": 1.624, "bond_order": 0.61, "charge": -0.59, "hydrogen_bonds_accepted": 0}, {"atoms": "Si2–O16", "group": "OH₂", "length_ang": 1.851, "bond_order": 0.44, "charge": -0.72, "hydrogen_bonds_accepted": 0}]}], "barrier": {"at_25_C_kJ_per_mol": {"ωB97M-V": 42.0, "PBE0-D3(BJ)": 48.8, "r²SCAN-D4": 42.2, "LC-ωPBE-D3(BJ)": 48.8, "ωB97M-V in C-PCM": 47.2}, "range_over_the_methods_kJ_per_mol": 6.8, "that_range_as_percent_of_ωB97M-V's_barrier": 16, "by_ωB97M-V_it_runs": "from the separate reactants to saddle 2", "its_parts_by_ωB97M-V_kJ_per_mol": {"energy_in_a_vacuum": -26.7, "the_continuum": 3.3, "zero_point_energy": 9.9, "thermal_enthalpy": -0.3, "minus_T_times_entropy": 55.9}, "the_same_rise_by_the_structures'_B3LYP-D4_kJ_per_mol": 55.2}, "rates": [{"celsius": 25, "barrier_by_ωB97M-V_kJ_per_mol": 42.0, "log10_of_the_rate_per_second_with_1_mol_per_L_of_etchant": {"ωB97M-V": 5.4, "PBE0-D3(BJ)": 4.2, "r²SCAN-D4": 5.4, "LC-ωPBE-D3(BJ)": 4.2, "ωB97M-V in C-PCM": 4.5}, "log10_of_the_dilute_rate_constant_from_the_separate_reactants_by_ωB97M-V_L_per_mol_s": 5.4}, {"celsius": 80, "barrier_by_ωB97M-V_kJ_per_mol": 52.4, "log10_of_the_rate_per_second_with_1_mol_per_L_of_etchant": {"ωB97M-V": 5.1, "PBE0-D3(BJ)": 4.1, "r²SCAN-D4": 5.1, "LC-ωPBE-D3(BJ)": 4.1, "ωB97M-V in C-PCM": 4.3}}], "another_path": {"mechanism": "associative: the centre takes a new group, and the bond breaks afterwards", "points": ["the reactants' complex", "saddle 1", "intermediate 1", {"point": "saddle 3", "what": "Between the two ends of its descents, Si2–O16 forms and H27 moves from O14 to O12.", "unstable_mode_per_cm": "306i", "that_mode_mostly_changes": ["O14–H27", "O12–H27"], "free_energy_at_25_C_kJ_per_mol": {"ωB97M-V": 36.2, "PBE0-D3(BJ)": 49.4, "r²SCAN-D4": 33.6, "LC-ωPBE-D3(BJ)": 41.4, "ωB97M-V in C-PCM": 49.3}, "energy_without_thermal_terms_by_ωB97M-V_kJ_per_mol": -30.4, "centre": "Si2", "centre's_charge": 1.95, "centre's_neighbours": [{"atoms": "Si2–O12", "group": "OH(Si), which leaves", "length_ang": 1.814, "bond_order": 0.46, "charge": -0.88, "hydrogen_bonds_accepted": 0}, {"atoms": "Si2–F1", "group": "F", "length_ang": 1.673, "bond_order": 0.55, "charge": -0.62, "hydrogen_bonds_accepted": 0, "angle_from_the_leaving_atom": 166}, {"atoms": "Si2–F3", "group": "F", "length_ang": 1.661, "bond_order": 0.54, "charge": -0.62, "hydrogen_bonds_accepted": 0, "angle_from_the_leaving_atom": 88}, {"atoms": "Si2–O4", "group": "O(Si)", "length_ang": 1.679, "bond_order": 0.63, "charge": -1.02, "hydrogen_bonds_accepted": 0, "angle_from_the_leaving_atom": 95}, {"atoms": "Si2–F13", "group": "F", "length_ang": 1.678, "bond_order": 0.52, "charge": -0.61, "hydrogen_bonds_accepted": 0, "angle_from_the_leaving_atom": 86}, {"atoms": "Si2–O16", "group": "OH₂", "length_ang": 2.147, "bond_order": 0.26, "charge": -0.66, "hydrogen_bonds_accepted": 1, "angle_from_the_leaving_atom": 83}], "other_changing_bonds": [{"atoms": "O12–H27", "length_ang": 1.149, "bond_order": 0.47}, {"atoms": "O14–H27", "length_ang": 1.277, "bond_order": 0.35}]}, {"point": "intermediate 2", "what": "an adduct", "molecules": "Si₅H₁₁O₆F₃ + 2 H₂O", "free_energy_at_25_C_kJ_per_mol": {"ωB97M-V": 24.3, "PBE0-D3(BJ)": 37.4, "r²SCAN-D4": 27.5, "LC-ωPBE-D3(BJ)": 27.2, "ωB97M-V in C-PCM": 35.0}, "energy_without_thermal_terms_by_ωB97M-V_kJ_per_mol": -50.0, "centre": "Si2", "centre's_charge": 1.96, "centre's_neighbours": [{"atoms": "Si2–O12", "group": "OH(Si), which leaves", "length_ang": 1.908, "bond_order": 0.38, "charge": -0.82, "hydrogen_bonds_accepted": 0}, {"atoms": "Si2–F1", "group": "F", "length_ang": 1.671, "bond_order": 0.54, "charge": -0.63, "hydrogen_bonds_accepted": 0, "angle_from_the_leaving_atom": 86}, {"atoms": "Si2–F3", "group": "F", "length_ang": 1.673, "bond_order": 0.54, "charge": -0.63, "hydrogen_bonds_accepted": 0, "angle_from_the_leaving_atom": 89}, {"atoms": "Si2–O4", "group": "O(Si)", "length_ang": 1.71, "bond_order": 0.57, "charge": -1.03, "hydrogen_bonds_accepted": 0, "angle_from_the_leaving_atom": 86}, {"atoms": "Si2–F13", "group": "F", "length_ang": 1.674, "bond_order": 0.54, "charge": -0.62, "hydrogen_bonds_accepted": 0, "angle_from_the_leaving_atom": 177}, {"atoms": "Si2–O16", "group": "OH₂", "length_ang": 1.89, "bond_order": 0.4, "charge": -0.69, "hydrogen_bonds_accepted": 0, "angle_from_the_leaving_atom": 87}]}, {"point": "saddle 4", "what": "Between the two ends of its descents, Si2–O12 breaks.", "unstable_mode_per_cm": "54i", "that_mode_mostly_changes": ["Si2–O12"], "free_energy_at_25_C_kJ_per_mol": {"ωB97M-V": 42.2, "PBE0-D3(BJ)": 52.4, "r²SCAN-D4": 43.9, "LC-ωPBE-D3(BJ)": 47.8, "ωB97M-V in C-PCM": 51.7}, "energy_without_thermal_terms_by_ωB97M-V_kJ_per_mol": -28.5, "centre": "Si2", "centre's_charge": 2.01, "centre's_neighbours": [{"atoms": "Si2–O12", "group": "OH(Si), which leaves", "length_ang": 2.722, "bond_order": 0.08, "charge": -0.88, "hydrogen_bonds_accepted": 0}, {"atoms": "Si2–F1", "group": "F", "length_ang": 1.669, "bond_order": 0.56, "charge": -0.62, "hydrogen_bonds_accepted": 0, "angle_from_the_leaving_atom": 87}, {"atoms": "Si2–F3", "group": "F", "length_ang": 1.645, "bond_order": 0.58, "charge": -0.6, "hydrogen_bonds_accepted": 0, "angle_from_the_leaving_atom": 72}, {"atoms": "Si2–O4", "group": "O(Si)", "length_ang": 1.662, "bond_order": 0.65, "charge": -1.02, "hydrogen_bonds_accepted": 0, "angle_from_the_leaving_atom": 79}, {"atoms": "Si2–F13", "group": "F", "length_ang": 1.629, "bond_order": 0.59, "charge": -0.6, "hydrogen_bonds_accepted": 0, "angle_from_the_leaving_atom": 174}, {"atoms": "Si2–O16", "group": "OH₂", "length_ang": 1.828, "bond_order": 0.46, "charge": -0.71, "hydrogen_bonds_accepted": 0, "angle_from_the_leaving_atom": 82}]}, "the products' complex"], "barrier_at_25_C_kJ_per_mol": {"ωB97M-V": 42.2, "PBE0-D3(BJ)": 52.4, "r²SCAN-D4": 43.9, "LC-ωPBE-D3(BJ)": 47.8, "ωB97M-V in C-PCM": 51.7}}, "net_reaction": {"about": "That bond's reaction with the neutral reagent, between separate molecules in the continuum with no explicit water, each at 1 mol/L but for water, which is pure. Against eight measured equilibria, ωB97M-V's net reactions are 28 kJ/mol (109%) too favourable for the four in which HF replaces a borate's OH, and 6 (47%) off on average for the rest. Against the NBS tables (Wagman et al., J. Phys. Chem. Ref. Data 11, Suppl. 2, 1982), ωB97M-V in SMD hydrates a lone HF 14 kJ/mol (43%) too weakly, and a water 4 kJ/mol (16%) too strongly, which by itself makes the side with HF too high.", "smiles": "F + F[Si]1(F)O[SiH2]O[SiH2]O[SiH2]O[SiH2]O1 >> O[SiH2]O[SiH2]O[SiH2]O[SiH2]O[Si](F)(F)F", "free_energy_at_25_C_kJ_per_mol": {"ωB97M-V": 4.1, "PBE0-D3(BJ)": 7.9, "r²SCAN-D4": 0.6, "LC-ωPBE-D3(BJ)": 8.1, "CCSD(T)": 8.0, "ωB97M-V in C-PCM": 9.8}, "energy_without_thermal_terms_by_ωB97M-V_kJ_per_mol": -32.6}, "other_saddles_or_held_points": {"about": "These are the structures' own B3LYP-D4 energies, with no thermal terms, above the reactants' complex. None is on the paths above.", "list": [{"between": ["intermediate 1", "an adduct"], "is_a_saddle": true, "energy_kJ_per_mol": 20.9, "changing_bonds_ang": ["O–H 1.16", "O–H 1.26"]}, {"between": ["intermediate 2", "an adduct"], "is_a_saddle": true, "energy_kJ_per_mol": 38.8, "changing_bonds_ang": ["O–H 1.29", "O–H 1.14", "O–H 1.59"]}, {"between": ["the products' complex", "an adduct"], "is_a_saddle": true, "energy_kJ_per_mol": 42.6, "changing_bonds_ang": ["Si–O 3.03"]}]}, "starts_in_the_search": 9214, "series": ["SiF₂ in a ring of O and SiH₂, in which what changes is the ring's size", "SiF₂–O in the ring SiF₂O(SiH₂O)₄ with each etchant"], "structures_ang": {"the separate cluster": ["F -0.097 -2.881 -2.501", "Si 0.026 -1.600 -1.564", "F 1.368 -0.873 -2.027", "O 0.161 -2.073 -0.049", "Si 0.680 -1.972 1.514", "O 1.730 -0.728 1.640", "Si 2.090 0.814 1.212", "O 0.857 1.422 0.323", "Si -0.479 2.358 0.187", "O -1.751 1.401 -0.208", "Si -2.408 0.358 -1.279", "O -1.222 -0.645 -1.842", "H 1.383 -3.221 1.849", "H -0.504 -1.734 2.358", "H 3.304 0.798 0.377", "H 2.263 1.610 2.443", "H -0.253 3.339 -0.892", "H -0.782 2.997 1.482", "H -3.423 -0.448 -0.580", "H -2.944 1.081 -2.444"], "the reactants' complex": ["F 2.146 2.232 2.687", "Si 1.113 1.098 2.231", "F 0.048 1.055 3.417", "O 0.412 1.558 0.881", "Si -0.015 2.487 -0.403", "O -0.017 1.561 -1.741", "Si 0.746 0.551 -2.777", "O 1.723 -0.481 -1.965", "Si 1.957 -2.007 -1.421", "O 1.694 -2.094 0.190", "Si 2.140 -1.849 1.736", "O 1.921 -0.270 2.145", "F -0.961 -1.106 1.588", "O -2.966 0.815 1.705", "O -1.226 -1.287 -0.794", "O -3.270 0.417 -1.003", "H -1.379 2.994 -0.183", "H 0.977 3.574 -0.537", "H -0.277 -0.194 -3.535", "H 1.602 1.361 -3.666", "H 3.368 -2.357 -1.687", "H 1.025 -2.933 -2.091", "H 1.323 -2.700 2.616", "H 3.584 -2.116 1.887", "H -2.226 0.182 1.804", "H -3.222 0.690 -0.053", "H -2.597 1.672 1.967", "H -1.504 -2.176 -1.060", "H -1.046 -1.217 0.564", "H -3.080 1.220 -1.512", "H -1.995 -0.680 -0.993"], "saddle 1": ["F 1.195 -1.037 2.933", "Si -0.202 -0.906 2.163", "F -1.021 -2.061 2.965", "O -1.102 0.385 2.510", "Si -1.133 2.032 2.447", "O -1.321 2.580 0.919", "Si -0.818 2.677 -0.630", "O -1.212 1.287 -1.435", "Si -2.469 0.223 -1.566", "O -1.888 -1.291 -1.375", "Si -0.865 -2.294 -0.582", "O -0.177 -1.483 0.664", "F 1.051 0.785 1.157", "O 1.082 0.171 -2.738", "O 2.481 -0.035 -0.526", "O 2.986 -2.574 0.022", "H -2.344 2.429 3.188", "H 0.081 2.598 3.060", "H -1.553 3.798 -1.248", "H 0.638 2.854 -0.743", "H -3.462 0.522 -0.516", "H -3.035 0.319 -2.923", "H 0.210 -2.714 -1.496", "H -1.644 -3.437 -0.069", "H 1.795 0.358 0.279", "H 1.480 0.766 -3.392", "H 0.282 0.636 -2.420", "H 1.985 0.014 -1.402", "H 2.671 -1.002 -0.331", "H 3.892 -2.710 0.344", "H 2.418 -2.891 0.743"], "intermediate 1": ["F 1.499 -0.550 -1.915", "Si 2.408 -0.134 -0.525", "F 3.781 -0.517 -1.324", "O 1.637 -1.297 0.373", "Si 0.665 -2.570 0.069", "O -0.846 -2.070 -0.396", "Si -1.671 -1.788 -1.798", "O -1.963 -0.189 -1.958", "Si -2.174 1.301 -1.331", "O -0.749 1.833 -0.672", "Si 0.720 2.330 -1.284", "O 1.880 1.437 -0.580", "F 3.367 0.259 0.852", "O -0.616 1.201 2.013", "O -1.907 -0.983 2.007", "O 1.725 0.867 2.908", "H 1.222 -3.429 -0.996", "H 0.487 -3.298 1.337", "H -2.965 -2.489 -1.699", "H -0.871 -2.248 -2.948", "H -2.569 2.202 -2.428", "H -3.150 1.266 -0.227", "H 0.928 3.731 -0.877", "H 0.680 2.182 -2.753", "H -2.864 -0.823 1.996", "H -0.603 1.486 1.064", "H 0.362 1.062 2.348", "H -1.703 -1.418 1.152", "H -1.135 0.302 2.042", "H 2.385 0.670 2.204", "H 2.040 1.674 3.345"], "saddle 2": ["F 1.402 0.620 3.993", "Si 1.292 0.742 2.380", "F 0.003 1.692 2.335", "O 1.131 -0.794 1.965", "Si 0.706 -2.040 0.982", "O -0.882 -1.885 0.573", "Si -2.344 -1.625 1.302", "O -2.629 -0.017 1.359", "Si -2.767 1.383 0.519", "O -1.470 1.559 -0.476", "Si 0.050 2.176 -0.584", "O 1.117 1.152 0.157", "F 2.699 1.448 2.120", "O -1.069 -0.945 -2.197", "O 1.478 -0.828 -3.252", "O 3.008 0.165 -1.269", "H 0.898 -3.275 1.763", "H 1.489 -2.016 -0.260", "H -2.297 -2.130 2.687", "H -3.365 -2.292 0.475", "H -3.968 1.319 -0.336", "H -2.821 2.494 1.486", "H 0.412 2.249 -2.012", "H 0.078 3.493 0.078", "H 1.695 -1.734 -3.520", "H -0.996 -1.384 -1.329", "H -1.383 -0.052 -1.976", "H 2.511 -0.226 -2.038", "H 0.562 -0.881 -2.882", "H 1.890 0.776 -0.397", "H 3.574 0.856 -1.647"], "the products' complex": ["F -3.227 -0.880 -2.193", "Si -2.215 0.344 -1.660", "F -1.472 0.392 -3.105", "O -1.596 -0.515 -0.415", "Si -1.708 -2.003 0.263", "O -0.787 -1.976 1.622", "Si -0.282 -1.011 2.842", "O 0.590 0.254 2.228", "Si 2.093 0.466 1.569", "O 2.474 -0.827 0.656", "Si 2.403 -1.754 -0.698", "O 1.383 -1.118 -1.810", "F -3.478 1.317 -1.352", "O -1.063 2.412 1.297", "O 1.337 1.601 -2.145", "O -1.141 1.787 -1.223", "H -3.107 -2.290 0.640", "H -1.155 -3.032 -0.636", "H -1.438 -0.420 3.543", "H 0.577 -1.819 3.726", "H 3.083 0.568 2.658", "H 2.026 1.691 0.751", "H 1.867 -3.083 -0.347", "H 3.785 -1.849 -1.220", "H -0.193 1.747 -1.547", "H -1.938 2.380 1.716", "H -0.546 1.701 1.728", "H 1.998 2.063 -1.602", "H 1.416 -0.151 -2.004", "H 1.441 1.958 -3.042", "H -1.125 2.047 -0.241"], "saddle 3": ["F 1.288 -0.381 2.263", "Si 0.777 0.131 0.755", "F 2.274 0.769 0.420", "O 0.962 -1.320 -0.070", "Si 1.134 -2.888 0.308", "O -0.232 -3.470 1.020", "Si -1.850 -3.268 1.165", "O -2.462 -2.546 -0.174", "Si -2.213 -1.920 -1.663", "O -2.050 -0.298 -1.601", "Si -1.460 1.156 -1.188", "O 0.135 1.050 -0.672", "F -0.825 -0.079 1.207", "O 1.647 2.513 -1.872", "O 1.699 4.149 0.189", "O 0.545 2.021 1.748", "H 1.360 -3.634 -0.947", "H 2.244 -3.114 1.259", "H -2.158 -2.433 2.341", "H -2.461 -4.606 1.289", "H -3.408 -2.208 -2.478", "H -0.990 -2.509 -2.245", "H -2.292 1.767 -0.140", "H -1.388 2.002 -2.393", "H -0.378 2.223 1.982", "H 1.805 3.214 -1.168", "H 0.889 1.689 -1.257", "H 1.320 3.491 0.810", "H 2.559 4.389 0.568", "H 1.022 2.009 2.596", "H 2.508 2.100 -2.050"], "intermediate 2": ["F 1.052 -2.979 0.222", "Si 0.976 -1.548 -0.638", "F 2.637 -1.351 -0.592", "O 0.663 0.003 -1.288", "Si 1.021 0.692 -2.717", "O 0.961 2.326 -2.529", "Si 0.068 3.567 -1.951", "O -1.259 2.988 -1.178", "Si -1.880 1.950 -0.079", "O -0.737 1.519 1.011", "Si 0.746 0.957 1.375", "O 0.851 -0.697 1.064", "F 0.998 -2.318 -2.124", "O 0.484 -2.240 3.117", "O -1.876 -2.653 1.676", "O -0.895 -1.804 -0.552", "H 0.022 0.307 -3.740", "H 2.390 0.365 -3.168", "H 0.894 4.335 -0.998", "H -0.398 4.404 -3.073", "H -2.965 2.632 0.647", "H -2.370 0.744 -0.779", "H 1.794 1.667 0.633", "H 0.918 1.051 2.836", "H -1.308 -2.124 0.326", "H 0.501 -1.792 3.979", "H 0.772 -1.317 1.865", "H -2.589 -2.084 2.007", "H -1.140 -2.552 2.320", "H -1.419 -1.052 -0.873", "H 1.088 -2.997 3.201"], "saddle 4": ["F -1.952 -1.516 -2.484", "Si -1.624 -0.023 -1.813", "F -1.090 0.496 -3.280", "O -1.338 -0.676 -0.312", "Si -1.830 -1.937 0.599", "O -0.972 -1.902 2.001", "Si -0.258 -0.953 3.120", "O 0.601 0.245 2.369", "Si 2.004 0.385 1.503", "O 2.132 -0.859 0.459", "Si 1.822 -1.628 -0.955", "O 1.015 -0.660 -2.010", "F -3.157 0.524 -1.759", "O -1.111 2.253 1.280", "O 1.494 2.036 -2.166", "O -0.929 1.553 -1.204", "H -3.267 -1.791 0.920", "H -1.557 -3.235 -0.044", "H -1.277 -0.280 3.947", "H 0.659 -1.794 3.913", "H 3.146 0.322 2.433", "H 1.928 1.668 0.781", "H 0.953 -2.791 -0.705", "H 3.129 -2.034 -1.515", "H -0.040 1.845 -1.558", "H -2.019 2.141 1.606", "H -0.571 1.632 1.809", "H 2.128 2.405 -1.528", "H 1.381 0.230 -2.214", "H 1.593 2.564 -2.974", "H -0.992 1.780 -0.215"]}, "run_times": ["search by a learned potential (OrbMol-v2) plus a model of solvation (31 atoms): 816 s on 32 vCPUs (AMD EPYC).", "convergence of saddles, with the descents to their ends, by B3LYP-D4 in C-PCM water, in PySCF, 8 runs (31 atoms): 624 to 2,158 s each on 16 vCPUs (AMD EPYC, Intel Xeon).", "relaxation of the lowest candidates by B3LYP-D4 in C-PCM water, in PySCF, 6 runs (22 to 31 atoms): 325 to 917 s each on 16 vCPUs (AMD EPYC, Intel Xeon).", "vibrations by B3LYP-D4 in C-PCM water, in PySCF, 9 runs (31 atoms): 1,076 to 1,811 s each on 32 vCPUs (AMD EPYC, Intel Xeon).", "def2-TZVPD single points in PySCF, in four functionals in SMD water, and in ωB97M-V also in C-PCM and a vacuum, 14 runs (22 to 31 atoms): 392 to 1,518 s each on 8 vCPUs (AMD EPYC, Intel Xeon).", "search by a learned potential (OrbMol-v2) plus a model of solvation, 4 runs (11 to 22 atoms): 125 to 238 s each on 16 vCPUs (AMD EPYC).", "relaxation of the lowest candidates by B3LYP-D4 in C-PCM water, in PySCF (20 atoms): 521 s on 8 vCPUs (AMD EPYC).", "vibrations by B3LYP-D4 in C-PCM water, in PySCF, 2 runs (20 to 22 atoms): 702 to 848 s each on 16 vCPUs (AMD EPYC, Intel Xeon).", "relaxation of the lowest candidates by B3LYP-D4 in C-PCM water, in PySCF, 6 runs (2 to 11 atoms): 12 to 117 s each on 4 vCPUs (AMD EPYC, Intel Xeon).", "vibrations by B3LYP-D4 in C-PCM water, in PySCF, 3 runs (2 to 11 atoms): 7 to 113 s each on 4 vCPUs (AMD EPYC, Intel Xeon).", "def2-TZVPD single points in PySCF, in four functionals in SMD water, and in ωB97M-V also in C-PCM and a vacuum, 4 runs (2 to 20 atoms): 11 to 683 s each on 4 vCPUs (AMD EPYC, Intel Xeon).", "search by a learned potential (OrbMol-v2) plus a model of solvation (2 atoms): 11 s on 4 vCPUs (AMD EPYC)."]}